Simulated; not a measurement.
{"formula": "IrPdSb4", "space_group": "P2_1/c", "property": "Mössbauer parameters", "of": {"nucleus": "121Sb"}, "method": {"name": "r²SCAN", "program": "dft", "known_error": "In our tests its isomer shifts missed 16 measured ones by 0.5 mm/s on average, and its quadrupole couplings missed 83 measured ones of various elements, three of them Sb's, by 10% in the median."}, "notes": ["The parameters are for atoms at rest. Velocities are for the γ ray of 37.13 keV. The coupling is eQVzz, for the ground level's tabulated quadrupole moment Q of −543 mb (Stone, IAEA, INDC(NDS)-0833, 2021). A site's number counts its element's sites in the structure's order.", "The isomer shift is against InSb, from the density at the nucleus by a straight line that is fitted to the measured shifts of 16 sites. In our tests that line put InSb itself at +0.47 mm/s, and not at zero. How well it ranks similar crystals hasn't been tested.", "Spin–orbit coupling is left out, which can move the gradients at and beside Ir and Sb. In our tests it moved some heavy elements' by next to nothing, and Bi's in Bi₂Se₃ by over half.", "Where the asymmetry is near 1, the signs and Vzz's axis say little."], "structure": {"cell": {"a": 6.465, "b": 6.51, "c": 6.498, "beta": 91.98}, "sites": [["Ir", "2a", 0, 0, 0], ["Pd", "2d", 0.5, 0, 0.5], ["Sb", "4e", 0.1165, 0.1284, 0.6338], ["Sb", "4e", 0.3708, 0.6282, 0.6164]], "relaxed_in": "r²SCAN", "starting_structure": "a calculated one from the Alexandria database"}, "values": {"sites": {"Sb1": {"isomer_shift_mm_per_s": -0.42, "quadrupole_coupling_mm_per_s": -6.0, "Vzz_1e21_V_per_m2": 13.7, "asymmetry": 0.87, "Vzz_axis": "at 77° to its shortest bond (to Ir)"}, "Sb2": {"isomer_shift_mm_per_s": -0.66, "quadrupole_coupling_mm_per_s": 6.07, "Vzz_1e21_V_per_m2": -13.9, "asymmetry": 0.48, "Vzz_axis": "towards a neighbouring Ir"}}, "mean_isomer_shift_mm_per_s": -0.54}, "ground_state": {"method": "r²SCAN", "program": "dft", "energy_above_hull_meV_per_atom": 69, "magnetic_order": "none"}, "notes_on_the_results": {"notes": ["By Löwdin's projections, Sb1's valence shell holds 1.70 s and 3.24 p electrons, of which the p orbital along the axis of Vzz holds 1.02 electrons, and the two across it 1.11 each on average; Sb2's valence shell holds 1.70 s and 3.24 p electrons, of which the p orbital along the axis of Vzz holds 1.16 electrons, and the two across it 1.04 each on average. These counts move charge from anions to cations, so they compare only between sites with like neighbours, and to about 0.03 electron. In our tests an imbalance of under 0.2 electron followed the gradient poorly. In a few test crystals an s electron was worth about −19 mm/s of shift, and a p electron +1."]}, "run_times": {"this_property": ["r²SCAN single point with electric field gradients, 2 runs (12 atoms): 20 s (320 k-points) and 30 s (686 k-points) on 16 vCPUs (Intel Xeon).", "r²SCAN single point (12 atoms, 320 k-points): 33 s on 16 vCPUs (Intel Xeon).", "Together these used 22 vCPU-minutes."]}}